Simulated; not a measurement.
{"formula": "Ba2Pd(AsO4)2", "space_group": "C2/m", "property": "phonon spectrum", "method": {"name": "harmonic phonons by finite displacements in r²SCAN", "program": "The DFT code for the forces and phonopy 4.13 for the interpolation, with our own scripts for the force constants and sums", "known_error": "In our tests of r²SCAN on insulators without moments, the highest optical frequency at Γ, without any longitudinal shift, was typically 1.3% from the measured one (91 crystals) and the entropy at 298 K 1.2% (62), with nine in ten within about 6 and 4%, but one soft polar mode was 30% too low."}, "notes": ["The force constants are from frozen waves at 6 distinct wavevectors, on a superlattice that is at least 10 Å across.", "The LO–TO splitting is from Born charges and ε∞ found by perturbation theory with r²SCAN.", "The optical frequencies at Γ are without the shift of the longitudinal modes.", "The sums over the modes are given whether or not the crystal survives to each temperature, and leave out anharmonicity and thermal expansion.", "An instability between the calculated wavevectors could be missed, as could a weak one to a uniform strain.", "The Debye temperature is that of a Debye spectrum with the same mean frequency, and can lie far from the usual one, which rests on the sound waves.", "The dispersion's lines are in the reciprocal axes of the conventional cell, and run from Γ up to the wave that doubles the primitive cell. A point with * is interpolated, which is least sure for the lowest branches, and can make a real mode imaginary. At ζ = 0 the longitudinal modes have their shift for that direction.", "Wavevectors q are in the reciprocal axes of the conventional cell.", "The remaining notes are on the crystal's structure and ground state.", "In our tests on compounds of Rh, Ir, Pd, Pt or Au with oxygen or a halogen, the gap in r²SCAN was typically 30 to 50% narrower than HSE06's, which may itself be too wide."], "structure": {"cell": {"a": 12.477, "b": 5.365, "c": 7.104, "beta": 106.21}, "sites": [["Ba", "4i", 0.3284, 0, 0.2849], ["Pd", "2a", 0, 0, 0], ["As", "4i", 0.3644, 0, 0.7946], ["O", "4i", 0.2336, 0, 0.6441], ["O", "4i", 0.4567, 0, 0.6657], ["O", "8j", 0.1268, 0.2488, 0.0512]], "relaxed_in": "r²SCAN", "starting_structure": "a calculated one, made by putting other elements into a structure from the Materials Project or the Crystallography Open Database and relaxing it with the learned potential PET-OMat"}, "values": {"has_imaginary_modes": false, "highest_frequency_cm-1": 913, "optical_frequencies_at_gamma_cm-1": [66, 71, 92, 99, 104, 105, 109, 120, 138, 151, 156, 173, 175, 193, 214, 226, 266, 281, 323, 353, 358, 366, 380, 414, 432, 448, 511, 539, 731, 746, 779, 807, 823, 831, 870, 891], "highest_longitudinal_frequency_at_gamma_cm-1": 909, "frequencies_at_zone_boundary_cm-1": {"q = (1, 0, 1/2)": [32, 67, 69, 81, 89, 90, 103, 108, 112, 126, 130, 134, 154, 155, 170, 171, 190, 216, 226, 264, 282, 322, 346, 353, 357, 376, 420, 434, 461, 503, 568, 731, 746, 774, 809, 824, 843, 878, 913], "q = (0, 0, 1/2)": [33, 40, 52, 63, 82, 96, 98, 101, 106, 117, 123, 141, 151, 169, 171, 188, 193, 208, 214, 271, 284, 334, 348, 350, 360, 409, 431, 434, 449, 517, 540, 731, 746, 796, 807, 833, 833, 882, 894], "q = (1/2, 1/2, 0)": [43, 64, 64, 75, 84, 94, 96, 104, 123, 132, 138, 148, 156, 156, 190, 202, 223, 233, 234, 245, 247, 314, 331, 367, 381, 403, 406, 448, 491, 492, 517, 742, 776, 778, 818, 825, 828, 875, 891], "q = (1, 0, 0)": [51, 53, 54, 63, 85, 90, 96, 97, 111, 115, 119, 139, 155, 159, 167, 186, 201, 205, 223, 266, 285, 339, 345, 347, 362, 404, 408, 418, 462, 506, 564, 731, 746, 785, 808, 826, 846, 885, 902], "q = (1/2, 1/2, 1/2)": [59, 73, 77, 81, 90, 98, 105, 108, 123, 126, 128, 146, 154, 162, 189, 201, 224, 234, 236, 245, 246, 310, 325, 368, 371, 391, 422, 446, 490, 498, 520, 742, 772, 780, 821, 824, 826, 870, 899]}, "dispersion_cm-1": {"(ζ, 0, 0)": {"ζ = 0": [0, 0, 0, 66, 71, 92, 99, 104, 108, 112, 120, 138, 156, 167, 173, 175, 202, 214, 226, 266, 281, 323, 353, 358, 370, 397, 414, 432, 448, 511, 559, 731, 746, 789, 807, 831, 836, 891, 896], "ζ = 1/2*": [29, 33, 62, 66, 73, 88, 93, 100, 105, 119, 122, 135, 158, 162, 170, 180, 200, 209, 225, 267, 283, 328, 349, 361, 361, 399, 413, 423, 457, 508, 562, 731, 746, 787, 807, 827, 843, 887, 900], "ζ = 1": [51, 53, 54, 63, 85, 90, 96, 97, 111, 115, 119, 139, 155, 159, 167, 186, 201, 205, 223, 266, 285, 339, 345, 347, 362, 404, 408, 418, 462, 506, 564, 731, 746, 785, 808, 826, 846, 885, 902]}, "(0, ζ, 0)": {"ζ = 0": [0, 0, 0, 66, 71, 92, 104, 105, 109, 113, 120, 138, 151, 158, 175, 176, 193, 214, 226, 265, 289, 323, 358, 366, 380, 405, 414, 432, 452, 511, 539, 746, 779, 807, 810, 823, 831, 870, 891], "ζ = 1/2*": [38, 57, 76, 77, 84, 90, 94, 101, 124, 131, 141, 150, 153, 158, 187, 205, 221, 234, 235, 246, 246, 313, 333, 361, 392, 397, 406, 448, 483, 500, 516, 742, 776, 777, 821, 823, 830, 874, 891], "ζ = 1": [51, 53, 54, 63, 85, 90, 96, 97, 111, 115, 119, 139, 155, 159, 167, 186, 201, 205, 223, 266, 285, 339, 345, 347, 362, 404, 408, 418, 462, 506, 564, 731, 746, 785, 808, 826, 846, 885, 902]}, "(0, 0, ζ)": {"ζ = 0": [0, 0, 0, 66, 71, 92, 99, 104, 106, 120, 129, 138, 156, 157, 173, 175, 205, 214, 226, 266, 281, 323, 353, 358, 370, 414, 425, 432, 448, 511, 540, 731, 746, 797, 807, 831, 834, 885, 891], "ζ = 1/4*": [19, 25, 49, 61, 71, 95, 96, 108, 110, 120, 120, 141, 154, 160, 176, 180, 199, 212, 220, 269, 282, 327, 350, 360, 361, 410, 431, 431, 449, 514, 540, 731, 746, 796, 807, 832, 834, 883, 893], "ζ = 1/2": [33, 40, 52, 63, 82, 96, 98, 101, 106, 117, 123, 141, 151, 169, 171, 188, 193, 208, 214, 271, 284, 334, 348, 350, 360, 409, 431, 434, 449, 517, 540, 731, 746, 796, 807, 833, 833, 882, 894]}}, "density_of_states": {"bin_width_cm-1": 50, "percent_of_modes": [2, 15, 14, 11, 8, 4, 5, 7, 5, 3, 4, 1, 0, 0, 3, 4, 8, 4, 1]}, "mean_frequency_cm-1": 351, "mean_frequency_by_element_cm-1": {"Ba": 97, "Pd": 191, "As": 324, "O": 441}, "debye_temperature_of_the_mean_frequency_K": 673, "widest_gap_cm-1": 163, "branch_groups": [{"branches": 19, "range_cm-1": [0, 236], "kinetic_energy_percent": {"O": 40, "Ba": 31, "As": 18, "Pd": 11}}, {"branches": 2, "range_cm-1": [243, 289], "kinetic_energy_percent": {"O": 57, "Pd": 27, "As": 15}}, {"branches": 10, "range_cm-1": [309, 568], "kinetic_energy_percent": {"O": 84, "As": 12}}, {"branches": 6, "range_cm-1": [731, 853], "kinetic_energy_percent": {"O": 87, "As": 13}}, {"branches": 2, "range_cm-1": [870, 913], "kinetic_energy_percent": {"O": 82, "As": 18}}], "zero_point_energy_meV_per_atom": 65.3, "vibrational_free_energy_meV_per_atom": {"50 K": 65, "100 K": 62, "200 K": 49, "298 K": 28, "600 K": -72, "1000 K": -259}, "vibrational_entropy_J_per_K_mol_atoms": {"50 K": 2.7, "100 K": 7.9, "200 K": 16.9, "298 K": 23.9, "600 K": 38.7, "1000 K": 50.8}, "isochoric_heat_capacity_J_per_K_mol_atoms": {"50 K": 5.0, "100 K": 10.1, "200 K": 15.9, "298 K": 19.1, "600 K": 22.9, "1000 K": 24.1}, "isochoric_specific_heat_at_298_K_J_per_g_K": 0.376, "mean_on_site_force_constant_N_per_m": {"Ba": 91, "Pd": 335, "As": 781, "O": 250}, "rms_displacement_along_one_axis_at_298_K_Å": {"Ba": 0.099, "Pd": 0.085, "As": 0.087, "O": 0.116}, "rms_displacement_along_one_axis_at_0_K_Å": {"Ba": 0.039, "Pd": 0.036, "As": 0.038, "O": 0.063}, "rms_displacement_by_axis_at_298_K_Å": {"Ba": {"a": 0.093, "b": 0.106, "c": 0.1}, "Pd": {"a": 0.088, "b": 0.073, "c": 0.097}, "As": {"a": 0.083, "b": 0.088, "c": 0.091}, "O": {"a": 0.103, "b": 0.122, "c": 0.121}}}, "ground_state": {"method": "r²SCAN", "program": "dft", "energy_above_hull_meV_per_atom": 13, "magnetic_order": "none"}, "notes_on_the_results": {"notes": ["The zone's boundary is listed only where a wave doubles the cell. The softest mode there has 34% of its kinetic energy on Ba, 28% on As, 22% on O and 16% on Pd, and moves the atoms mostly along b."]}, "run_times": {"this_property": ["r²SCAN single point (13 atoms, 120 k-points): 22 s on 4 vCPUs (AMD EPYC).", "r²SCAN single point, 107 runs: from 10 s (13 atoms, 120 k-points) to 30 s (26 atoms, 60 k-points) on 16 vCPUs (AMD EPYC), summing to 35 min.", "r²SCAN DFPT permittivity and Born charges with their ground state (13 atoms, 72 k-points, further k-points of its own for the field's response): 33 s on 16 vCPUs (AMD EPYC).", "phonopy, phonon spectrum and thermal properties from given force constants (13 atoms): 5 s on 4 vCPUs (AMD EPYC).", "phonopy, phonon density of states from given force constants (13 atoms): 3 s on 4 vCPUs (AMD EPYC).", "phonopy, phonon dispersion from given force constants (13 atoms): 2 s on 4 vCPUs (AMD EPYC).", "Together these used 9.6 vCPU-hours."]}}